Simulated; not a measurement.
{"formula": "TaO2", "space_group": "Pbca", "property": "relaxed structure and formation energy", "method": {"name": "r²SCAN", "program": "dft", "known_error": "On oxides and halides in our tests, it missed measured formation enthalpies by 0.07 eV per atom and volumes by 1% on average. Its competing phases and elements may have used any of our builds. Put on one zero, their energies agreed within 0.13 meV per atom in nine of ten, but about one magnetic run in fifty ended in another state."}, "notes": ["A learned potential took the relaxation's first steps, and DFT finished it. No distortion of lower symmetry was looked for, except any that an order of spins or orbitals brings, so the crystal may be unstable against one.", "The hull is built from a list of measured and predicted phases of these elements, in the same method. Most of those were relaxed by a learned potential and then loosely by DFT, which in a few left the potential's cell as it was.", "In our tests the cohesive energies of 22 transition metals missed by 0.4 eV per atom on average, and a compound carries its elements' errors in proportion.", "A label such as O1 counts that element's sites, in the structure's order.", "The formation energy is relative to bcc Ta and O₂ molecules."], "caution": "Some of these results are doubtful; see the notes after them.", "structure": {"cell": {"a": 5.293, "b": 9.224, "c": 5.696}, "sites": [["Ta", "8c", 0.0934, 0.1207, 0.111], ["O", "8c", 0.0707, 0.7417, 0.1083], ["O", "8c", 0.2543, 0.5027, 0.3606]], "relaxed_in": "r²SCAN", "before_relaxation": {"source": "a guess, made by putting other elements into another crystal's structure, and relaxing or resizing it with learned potentials", "space_group": "Pbca", "cell": {"a": 5.282, "b": 9.187, "c": 5.689}, "sites": [["Ta", "8c", 0.0908, 0.1211, 0.1093], ["O", "8c", 0.0757, 0.7421, 0.1145], ["O", "8c", 0.2497, 0.5022, 0.3549]]}}, "values": {"formation_energy_eV_per_atom": -2.841, "energy_above_hull_meV_per_atom": 50, "cohesive_energy_eV_per_atom": 7.39, "band_gap_eV": 0.0, "states_at_fermi_level_per_eV_per_atom": 0.05, "unenhanced_sommerfeld_coefficient_mJ_per_K2_per_mol_of_atoms": 0.12, "density_g_per_cm3": 10.17, "volume_Å3_per_atom": 11.59, "magnetic_order": "none", "formation_energy_with_spin_orbit_eV_per_atom": -2.835, "band_gap_with_spin_orbit_eV": 0.0, "states_at_fermi_level_with_spin_orbit_per_eV_per_atom": null, "dimensions_of_bonding": 3, "is_polar": false, "nearest_neighbours_Å": {"Ta–O": 1.96}, "neighbours": {"Ta": "6 O at 1.96 to 2.14 Å and 1 Ta at 2.75 Å [TaO₆ octahedron, angles 82 to 97°]", "O1": "3 Ta (1 at 1.98, 1 at 2.10 and 1 at 2.13 Å)", "O2": "3 Ta (1 at 1.96, 1 at 2.01 and 1 at 2.14 Å)"}, "lowest_mixture_of_other_formulas": [{"formula": "Ta2O5", "space_group": "C2/c", "share_of_atoms": 0.7, "formation_energy_eV_per_atom": -3.09, "structure_is_by_analogy": true}, {"formula": "Ta4O5", "space_group": "P4_2/nmc", "share_of_atoms": 0.3, "formation_energy_eV_per_atom": -2.428, "structure_is_by_analogy": true}], "energy_above_that_mixture_meV_per_atom": 50}, "measured": ["Measured on TaO2 (P42/mnm): band gap 0.3 eV (film, spectroscopic ellipsometry).", "Measured on TaO2 (phase not stated): density 10 g/cm³ (tetragonal).", "Measured on TaO2 (tetragonal, P42/mnm): density 10 g/cm³ (298 K).", "Measured on TaO2 (I41/a): volume 11.31 Å³/atom (diffraction)."], "notes_on_the_results": {"notes": ["The values with spin–orbit coupling rest on a further run, with no atom moved. All the others leave it out. The states vary steeply with energy near the Fermi level, so their average can be far from the density at that level itself.", "The states at the Fermi level are averaged over about 0.1 eV. Its bands overlap so little that this average may be what gives it most of them, so they and the Sommerfeld coefficient are only rough.", "Through its 6 O, Ta shares edges with 3 Ta, and corners with 6 Ta (Ta–O–Ta 129 to 179°).", "Another structure of this formula, in space group I4_1/a, lies 11 meV per atom below the crystal. That structure has a formation energy of −2.852 eV per atom and 11.7 Å³ per atom, and is listed with 24 atoms in its primitive cell. On its own mesh of k-points, that structure's gap is 0.5 eV in r²SCAN (a full calculation, which looks between those k-points, may find it up to 1 eV narrower, or closed).", "The relaxed crystal is itself among the listed phases, one built by analogy.", "No lower state came from starting with parallel or opposed spins.", "It has no gap, as the valence and conduction bands overlap, by at least 0.06 eV.", "With spin–orbit coupling it has no gap, as the valence and conduction bands overlap by at least 0.03 eV. Without it there is none, as they overlap by at least 0.06 eV. The two overlaps come from different k-points, so a change in them needn't all be the coupling's.", "Its bands, in r²SCAN, touch or overlap only slightly, and that functional can close a real gap."]}, "run_times": {"relaxation_and_ground_state": ["The learned potential PET-MAD, first guess at the structure, which DFT may not use (24 atoms): 13 s on 4 vCPUs (Intel Xeon).", "r²SCAN single point, 7 runs (24 atoms): from 10 s (64 k-points, light settings) to 28 s (64 k-points, spin-polarised, light settings) on 4 vCPUs (AMD EPYC), summing to 2.5 min.", "r²SCAN single point, 4 runs: from 8 s (24 atoms, 64 k-points, spin-polarised, light settings) to 18 s (48 atoms, 32 k-points, spin-polarised, light settings) on 16 vCPUs (AMD EPYC), summing to 49 s.", "r²SCAN relaxation (24 atoms, 150 k-points, 9 steps): 19 s on 16 vCPUs (AMD EPYC).", "r²SCAN single point with band energies, 3 runs (24 atoms, 150 k-points): from 8 s (bands at 14 k-points) to 34 s (bands at 165 k-points) on 16 vCPUs, summing to 71 s.", "r²SCAN single point with density of states (24 atoms, 64 k-points, 512-point k-mesh for the density of states): 14 s on 16 vCPUs (AMD EPYC).", "r²SCAN+SOC single point with density of states (24 atoms, 64 k-points, 512-point k-mesh for the density of states): 4.2 min on 16 vCPUs (AMD EPYC).", "r²SCAN+SOC single point with band energies (24 atoms, 64 k-points, bands at 16 k-points): 22 s on 16 vCPUs (AMD EPYC).", "Together these used 2.1 vCPU-hours."]}}